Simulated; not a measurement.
{"step": "Ta(CH3O)4(NH3)* → Ta(CH3O)3(NH3)* + CH3O*", "face": "ε-TaN(10-11)", "about": "Part of a network of reactions for the thermal atomic layer deposition of TaN on itself. The slab was cut from the crystal at rev-vdW-DF2's lattice (a = 5.210, c = 2.913 Å), and is 9.2 Å thick, with its lowest 58% of atoms held and N outermost. In rev-vdW-DF2 it had the lowest surface energy of 12 endings with the film's own formula, of 4 low-index faces that aren't polar, each in its smallest cell. In rev-vdW-DF2's tests of this slab with Cl, CO and an adatom, a finer k-mesh than the energies' moved an energy of adsorption by up to 0.02 eV (0.7%), a wider cell (where the site was the same) by 0.006 eV (0.3%), and more held layers by 0.03 eV (1.1%), where the percentages are of those energies' mean size. Vibrations are taken on a rigid slab, so by the reduced mass the stretch of a bond to one of its N, other than H's, can be a quarter or more too low. The film is taken to be this form of the crystal, though it may grow in another, or be amorphous.", "method": "Plane-wave PAW DFT in our DFT code. rev-vdW-DF2 made the structures and vibrations, from starts that learned potentials proposed, and r²SCAN+rVV10, optB88-vdW and RPBE are single points on those structures. optB88-vdW is close kin to rev-vdW-DF2, so their agreement shows little, and RPBE has no dispersion, so it binds large fragments too weakly. A star marks what is adsorbed. Each fragment is alone in its cell on a clean face, where a film that grows is crowded and rough. Energies are electronic, with no zero-point energy unless they say so. The slab is Ta84N84, with its lowest 98 atoms held, in a cell of 1.96 nm² by 27.5 Å, with a dipole correction. Its k-mesh is 2×2 shifted for structures and 2×2 shifted for energies, which are extrapolated from a Gaussian smearing of 0.2 eV. Each energy had a search for lower electronic states. rev-vdW-DF2's also tested for a magnet, and the other methods have spin only where it found one. Wavenumbers are with the slab held still, so by the reduced mass the stretch of a bond to one of its atoms is too low, by up to about half where that atom is much the lighter. Reactants and products are each at their lowest found, and apart, from runs that aren't among those timed here. Atoms count as bonded within 1.22 times the sum of their covalent radii plus 0.1 Å, and hollows of different stacking aren't told apart.", "search": "The learned potential PET-MAD began 18 scans and 40 guesses with the bonds half made, and refined the lowest, which it also tried at 24 other places. Another learned potential climbed from 32 copies of the lowest tops. DFT tried 3 of the lowest paths, and a lower one may exist. Moves between sites and conformers are taken to be faster than the step. One calculator jumped between all these structures, which is the likely cause of any warning on its trajectory's energy.", "known_errors": ["Against 15 barriers of small molecules on Ru, Rh, Ir and NiAl, derived from measurements (three are those of functionals that match molecular beams, one of them RPBE), the mean absolute error was 0.41 eV (46% of the mean size) in rev-vdW-DF2, 0.50 (55%) in r²SCAN+rVV10, 0.35 (39%) in optB88-vdW and 0.16 (18%) in RPBE. On average rev-vdW-DF2 put the 7 from the gas 0.56 eV (77%) too low, the 5 splittings on the surface 0.29 eV (31%) too low and the 3 recombinations 0.28 eV (22%) too high. In rev-vdW-DF2, 29 differences between them of over 0.2 eV (0.87 on average) were 58% off, and 86% had the right sign. So rev-vdW-DF2 missed our pass mark (0.2 eV and 25%, with differences under 50% off and 85% right in sign). RPBE met it. Trends between faces are barely tested. No measured case had a halogen, a precursor or a large ligand, or was on Mo or a silicide.", "In all 26 whole reactions that were checked against tabulated enthalpies (of metal halides, carbonyls and RuO₄), all four methods put the way from the gaseous precursor to the film too far uphill, by a mean 1.6 to 1.9 eV a molecule (47% to 57% of the mean size). Their spread doesn't show this error, and how it's shared among the steps is unknown.", "A random 162 steps were searched again on PET-MAD alone, about three times as hard and from another seed. In rev-vdW-DF2 its top was over 0.1 eV lower (about 14% of a typical barrier) in 24, and that much higher in 11. Only 10 of the lower ones were converged saddles that lead to the products, and those were at most 0.5 eV lower.", "As a test of the program alone, VASP made r²SCAN+rVV10 single points on the same structures for 1099 steps of smaller fragments without spin. Its barriers differed from our DFT code's by a mean 0.004 eV (0.6% of their mean size), and by at most 0.03."], "outcome": "The top is a saddle that was converged on DFT's forces, with a negative curvature along its mode. DFT relaxations from its two sides gave the structures before and after it. Those could stop at 0.05 eV/Å, so either may be a shelf and no true minimum.", "top_above_the_reactants_eV": {"rev-vdW-DF2": 0.38, "r²SCAN+rVV10": 0.41, "optB88-vdW": 0.36, "RPBE": 0.34, "range": "0.07 eV, 19% of their mean size (0.05 eV without RPBE)"}, "reaction_energy_eV": {"rev-vdW-DF2": -0.51, "r²SCAN+rVV10": -0.47, "optB88-vdW": -0.49, "RPBE": -0.23, "range": "0.28 eV, 66% of their mean size (0.04 eV without RPBE)", "signs": "agree"}, "rates": {"about": "By transition-state theory, at kT/h over the highest in free energy of the top and the two sides, with no tunnelling, diffusion or count of equivalent paths. Where two fragments meet, a constant is per site, and is to be multiplied by both coverages. The adsorbate's atoms vibrate harmonically on a rigid slab, with imaginary modes and those under 50 cm⁻¹ raised to that, which understates the entropy of what is loosely bound.", "°C": [200, 300, 400], "forward": {"rev-vdW-DF2_zero_point_change_to_the_top_eV": -0.04, "rev-vdW-DF2_prefactor_over_the_top_at_300_°C_per_s": "1.4e+13", "log10_rate_constant_per_s": {"rev-vdW-DF2": [9.6, 10.2, 10.7], "r²SCAN+rVV10": [9.2, 9.9, 10.4], "optB88-vdW": [9.7, 10.4, 10.8], "RPBE": [9.9, 10.5, 11.0], "range": [0.7, 0.6, 0.6], "range_without_RPBE": [0.5, 0.5, 0.4]}}, "backward": {"rev-vdW-DF2_zero_point_change_to_the_top_eV": 0.0, "rev-vdW-DF2_prefactor_over_the_top_at_300_°C_per_s": "4.8e+12", "log10_rate_constant_per_s": {"rev-vdW-DF2": [3.2, 4.9, 6.0], "r²SCAN+rVV10": [3.2, 4.9, 6.0], "optB88-vdW": [3.5, 5.1, 6.3], "RPBE": [6.5, 7.6, 8.4], "range": [3.3, 2.7, 2.4], "range_without_RPBE": [0.3, 0.2, 0.3]}}}, "in_rev-vdW-DF2": {"apart": {"Ta(CH3O)4(NH3)*": "Ta to 1 N and 4 Ta; O to 1 Ta (×3)", "Ta(CH3O)3(NH3)*": "Ta to 1 N and 4 Ta; O to 1 Ta (×3)", "CH3O*": "O to 2 Ta"}, "along_the_path": {"before": {"eV_against_the_top_on_the_structures_mesh": -0.31, "parting_Ta1–O21_Å": 2.13, "bonded": "Ta to 1 N and 4 Ta; O to 1 Ta (×3)"}, "top": {"eV_against_the_top_on_the_structures_mesh": 0.0, "parting_Ta1–O21_Å": 2.76, "bonded": "Ta to 1 N and 4 Ta; O to 1 Ta (×3)"}, "after": {"eV_against_the_top_on_the_structures_mesh": -0.06, "parting_Ta1–O21_Å": 3.31, "bonded": "Ta to 1 N and 4 Ta; O to 1 Ta (×3)"}}, "at_the_top": {"bonds_to_the_slab_Å": {"Ta1–N(s)": [2.17], "Ta1–Ta(s)": [2.84, 3.08, 3.33, 3.35], "O6–Ta(s)": [2.1], "O16–Ta(s)": [2.19], "O21–Ta(s)": [1.93]}, "own_bonds_Å": {"Ta1–O6": 2.15, "C2–O6": 1.44, "Ta1–O11": 1.93, "C7–O11": 1.41, "Ta1–O16": 2.04, "C12–O16": 1.44, "C17–O21": 1.41, "Ta1–N22": 2.27}, "bader_charge_e": -0.32, "bader_charges_e": {"Ta1": 2.01, "C2": 0.46, "O6": -1.18, "C7": 0.51, "O11": -1.11, "C12": 0.47, "O16": -1.15, "C17": 0.52, "O21": -1.15, "N22": -1.08}, "work_function_eV": {"clean": 4.27, "with_it": 3.31}, "d_band_centre_of_the_bonded_atoms_when_clean_eV": 0.9, "largest_move_of_a_slab_atom_Å": 0.24, "wavenumbers_cm-1": "116i 65 67 81 91 107 114 123 137 144 149 154 167 173 186 204 207 217 245 250 267 273 296 306 327 328 385 412 461 489 498 665 679 968 994 1053 1084 1119 1125 1127 1127 1137 1144 1146 1153 1197 1406 1412 1413 1415 1421 1425 1426 1430 1433 1441 1447 1453 1556 1585 2887 2902 2909 2921 2953 2963 2983 2986 2989 2997 2998 3022 3179 3312 3410", "structure_Å": "Ta1 0.00 0.00 1.41; C2 -2.36 1.82 2.67; H3 -1.91 1.42 3.59; H4 -2.16 2.90 2.59; H5 -3.44 1.66 2.70; O6 -1.82 1.14 1.52; C7 2.33 -0.51 3.46; H8 2.96 0.34 3.15; H9 2.35 -0.58 4.56; H10 2.75 -1.43 3.02; O11 1.00 -0.34 3.03; C12 -2.36 -1.59 2.49; H13 -3.28 -0.99 2.34; H14 -2.64 -2.65 2.56; H15 -1.85 -1.29 3.41; O16 -1.47 -1.42 1.37; C17 0.54 -3.43 2.31; H18 1.25 -4.25 2.50; H19 -0.38 -3.86 1.89; H20 0.32 -2.91 3.26; O21 1.13 -2.52 1.41; N22 0.74 2.08 1.96; H23 1.04 2.14 2.94; H24 0.09 2.85 1.76; H25 1.57 2.24 1.35; Ta(s) 0.49 0.74 -1.29; Ta(s) -1.92 -1.68 -0.75; Ta(s) -2.14 1.72 -0.47; Ta(s) 1.37 -2.04 -0.45; N(s) 1.80 -0.08 0.20"}}, "notes": ["Whatever has over nine atoms other than H is in a wider cell than the rest. Each energy is taken against its own cell's clean slab."], "run_times": ["a search for a fragment's poses with the learned potential PET-MAD (193 atoms): 1,954 s on 16 vCPUs (AMD EPYC).", "a search for a step's saddles with the learned potential PET-MAD (193 atoms): 2,389 s on 16 vCPUs (AMD EPYC).", "rev-vdW-DF2 search for a saddle and its ends in our DFT code, with the learned potential PET-MAD choosing the steps, 2 runs (193 atoms): 7,642 to 18,921 s each on 16 vCPUs (Intel Xeon).", "rev-vdW-DF2 relaxation of a slab in our DFT code (168 atoms): 202 s on 16 vCPUs (Intel Xeon).", "a run of our DFT code that needed more memory, 2 runs (168 to 193 atoms): 312 to 407 s each on 16 vCPUs (AMD EPYC, Intel Xeon).", "rev-vdW-DF2 single point on a slab in our DFT code, with a search for lower electronic states, 2 runs (168 to 193 atoms): 655 to 890 s each on 32 vCPUs (AMD EPYC).", "r²SCAN+rVV10 single point on a slab in our DFT code, with a search for lower electronic states, 2 runs (168 to 193 atoms): 1,000 to 1,183 s each on 16 vCPUs (Intel Xeon).", "optB88-vdW single point on a slab in our DFT code, with a search for lower electronic states, 2 runs (168 to 193 atoms): 496 to 548 s each on 16 vCPUs (Intel Xeon).", "RPBE single point on a slab in our DFT code, with a search for lower electronic states, 2 runs (168 to 193 atoms): 240 to 431 s each on 16 vCPUs (Intel Xeon).", "rev-vdW-DF2 single point on a slab in our DFT code, with a search for lower electronic states (168 atoms): 192 s on 16 vCPUs (AMD EPYC).", "searches for saddles and their ends with a learned potential, and not DFT (193 atoms): 62 s on one shared H100.", "rev-vdW-DF2 force constants of an adsorbate by finite differences in our DFT code, 5 runs (193 atoms): 3,044 to 3,942 s each on 16 vCPUs (AMD EPYC)."]}